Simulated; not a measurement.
{"formula": "Li2CePaTe4", "space_group": "P2/m", "property": "relaxed structure and formation energy", "method": {"name": "r²SCAN+rVV10", "program": "dft", "known_error": "On compounds of Pa to Cm in our tests, with or without rVV10, it missed over 50 measured formation enthalpies by 0.07 to 0.08 eV per atom and 147 volumes by 2.2% on average. Its competing phases and elements may have used any of our builds. Put on one zero, their energies agreed within 0.13 meV per atom in nine of ten, but about one magnetic run in fifty ended in another state."}, "notes": ["A learned potential took the relaxation's first steps, and DFT finished it. No distortion of lower symmetry was looked for, except any that an order of spins or orbitals brings, so the crystal may be unstable against one.", "The hull is built from a list of measured and predicted phases of these elements, in the same method. Most of those were relaxed by a learned potential and then loosely by DFT, which in a few left the potential's cell as it was.", "In our tests the cohesive energies of Th to Cm missed by up to 1 eV per atom.", "The states at the Fermi level are averaged over about 0.1 eV.", "A label such as Li1 counts that element's sites, in the structure's order.", "The formation energy is relative to bcc Li, fcc Ce, tetragonal Pa and trigonal Te.", "Our list of phases has no other structure of this formula, so none was compared.", "Few compounds of Pa have been made, so a missing competing phase is likelier than usual.", "r²SCAN leaves the 4f electron of trivalent Ce at the Fermi level, which can make an insulator a metal. A partly filled 4f shell has several states in r²SCAN, and a calculation can end in one that is up to 0.1 eV per atom above the lowest.", "A partly filled 5f shell has several states in r²SCAN, and a calculation can end in one that is up to 0.1 eV per atom above the lowest, with another gap and another ranking of the magnetic orders. In our tests, r²SCAN's volumes for metals with moments on uranium, plutonium or americium ran from 6% too small to 15% too large.", "Protactinium has no stable isotope, so this crystal is radioactive.", "r²SCAN+rVV10 can give a metal moments that are too large, or that the real one lacks, and can choose the wrong order.", "The moment on Ce is the spin alone, without the orbital moment, which opposes the spin and is usually larger."], "caution": "Some of these results are doubtful; see the notes after them.", "values": {"formation_energy_eV_per_atom": -1.251, "energy_above_hull_meV_per_atom": 44, "cohesive_energy_eV_per_atom": 4.31, "band_gap_eV": 0.0, "states_at_fermi_level_per_eV_per_atom": 0.37, "unenhanced_sommerfeld_coefficient_mJ_per_K2_per_mol_of_atoms": 0.87, "density_g_per_cm3": 6.22, "volume_Å3_per_atom": 29.88, "magnetic_order": "ferrimagnetic", "kind_of_order_is_decided_in_this_method": false, "net_moment_μB_per_formula_unit": 0.01, "dimensions_of_bonding": 3, "is_polar": false, "nearest_neighbours_Å": {"Li–Te": 3.02, "Pa–Te": 3.13, "Ce–Te": 3.18}, "neighbours": {"Li1": "6 Te (4 at 3.05 and 2 at 3.10 Å) [LiTe₆ octahedron, angles 86 to 94°]", "Li2": "6 Te (4 at 3.02 and 2 at 3.04 Å) [LiTe₆ octahedron]", "Ce": "6 Te at 3.18 Å [CeTe₆ octahedron, angles 87 to 93°]", "Pa": "6 Te (2 at 3.13 and 4 at 3.15 Å) [PaTe₆ octahedron]", "Te1": "3 Li (2 at 3.02 and 1 at 3.10 Å), 1 Pa at 3.13 Å and 2 Ce at 3.18 Å", "Te2": "3 Li (1 at 3.04 and 2 at 3.05 Å), 2 Pa at 3.15 Å and 1 Ce at 3.18 Å"}, "lowest_mixture_of_other_formulas": [{"formula": "Li2Te", "space_group": "Fm-3m", "share_of_atoms": 0.375, "formation_energy_eV_per_atom": -1.178, "structure_is_from": "the Materials Project"}, {"formula": "Ce2Te3", "space_group": "Pnma", "share_of_atoms": 0.312, "formation_energy_eV_per_atom": -1.74, "structure_is_from": "the Materials Project"}, {"formula": "Pa7Te12", "space_group": "P-6", "share_of_atoms": 0.293, "formation_energy_eV_per_atom": -1.039, "structure_is_by_analogy": true}, {"formula": "Pa7Te", "space_group": "Fm-3m", "share_of_atoms": 0.019, "formation_energy_eV_per_atom": -0.245, "structure_is_from": "Alexandria"}], "energy_above_that_mixture_meV_per_atom": 44}, "structure": {"cell": {"a": 7.715, "b": 4.367, "c": 7.524, "beta": 109.44}, "sites": [["Li", "1a", 0, 0, 0], ["Li", "1e", 0.5, 0.5, 0], ["Ce", "1f", 0, 0.5, 0.5], ["Pa", "1g", 0.5, 0, 0.5], ["Te", "2m", 0.2611, 0, 0.7641], ["Te", "2n", 0.2481, 0.5, 0.2365]], "relaxed_in": "r²SCAN+rVV10", "before_relaxation": {"source": "a calculated one from the Alexandria database", "space_group": "P2/m", "cell": {"a": 7.573, "b": 4.333, "c": 7.6, "beta": 109.1}, "sites": [["Li", "1a", 0, 0, 0], ["Li", "1e", 0.5, 0.5, 0], ["Ce", "1f", 0, 0.5, 0.5], ["Pa", "1g", 0.5, 0, 0.5], ["Te", "2m", 0.2616, 0, 0.7647], ["Te", "2n", 0.2512, 0.5, 0.2369]]}}, "notes_on_the_results": {"notes": ["Through its 6 Te, Li1 shares edges with 6 Li, 4 Ce and 2 Pa, and corners with 6 Pa. Through its 6 Te, Li2 shares edges with 6 Li, 2 Ce and 4 Pa, and corners with 6 Ce. Through its 6 Te, Ce shares edges with 6 Li, 2 Ce and 4 Pa, and corners with 6 Li. Through its 6 Te, Pa shares edges with 6 Li, 4 Ce and 2 Pa, and corners with 6 Li.", "The moments on protactinium are the spins alone, without the orbital moment, which opposes the spin and is usually as large or larger. The real moments on protactinium, and their order, may be quite different, and in many such metals they vanish.", "The magnetic order is undecided, since the lowest states are too close to rank with confidence. Its opposed Ce and Pa moments are equal, as in an antiferromagnet, and it counts as ferrimagnetic only because the cell that was calculated lacks the symmetry that relates their sites in the structure that is given.", "In its magnetic order, a distortion shifts atoms by up to 0.02 Å, which is averaged out in the structure that is given.", "Spin–orbit coupling, which is left out, splits the 5f bands of protactinium, and DFT can miss strong correlation in them, so the real states at the Fermi level may be quite different.", "Its bands and formation energy have no values with spin–orbit coupling, since the run with it ended with other moments than the run without, which may or may not be the coupling's doing. Those runs have no gap, with the coupling or without it."]}, "run_times": {"relaxation_and_ground_state": ["The learned potential PET-MAD, first guess at the structure, which DFT may not use (8 atoms): 12 s on 4 vCPUs (AMD EPYC).", "r²SCAN+rVV10 single point (8 atoms, 48 k-points, spin-polarised): 2.9 min on 4 vCPUs (Intel Xeon).", "r²SCAN+rVV10 single point, 14 runs (spin-polarised): from 47 s (8 atoms, 140 k-points, light settings) to 42 min (16 atoms, 192 k-points) on 16 vCPUs (Intel Xeon), summing to 84 min.", "r²SCAN+rVV10 relaxation, 3 runs (spin-polarised): from 3.7 min (8 atoms, 168 k-points, 6 steps) to 13 min (16 atoms, 84 k-points, 4 steps) on 16 vCPUs (Intel Xeon), summing to 28 min.", "r²SCAN+rVV10 relaxation, 2 runs (16 atoms, spin-polarised): 29 min (84 k-points, 5 steps) and 41 min (192 k-points, 4 steps) on 32 vCPUs (Intel Xeon).", "r²SCAN+rVV10 single point (8 atoms, 140 k-points, light settings): 19 s on 4 vCPUs (Intel Xeon).", "r²SCAN+rVV10 single point with band energies, 3 runs (16 atoms, 192 k-points, bands at 159 k-points, spin-polarised): 21 min to 2.0 h each on 16 vCPUs (Intel Xeon), summing to 2.8 h.", "r²SCAN+rVV10 single point with density of states (16 atoms, 48 k-points, 384-point k-mesh for the density of states, spin-polarised): 9.7 min on 16 vCPUs (Intel Xeon).", "r²SCAN+rVV10+SOC single point with density of states (16 atoms, 48 k-points, 384-point k-mesh for the density of states): 50 min on 16 vCPUs (Intel Xeon).", "r²SCAN+rVV10+SOC single point with density of states (16 atoms, 48 k-points, 384-point k-mesh for the density of states): 27 min on 32 vCPUs (AMD EPYC).", "r²SCAN+rVV10+SOC single point with density of states, with its SCF unconverged (16 atoms, 48 k-points, 384-point k-mesh for the density of states): 26 min on 16 vCPUs (Intel Xeon).", "Together these used 149 vCPU-hours."]}}